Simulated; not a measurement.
{"formula": "AgVO3", "space_group": "Cm", "property": "point defect", "of": {"defect": "interstitial V"}, "method": {"name": "HSE06 supercell at one k-point, with the atoms held where r²SCAN left them after a search in PBEsol, and corrected for its size", "program": "VASP 6.6.1, with our DFT code for the band gap and the permittivities, and pydefect 0.10.1 for the correction", "known_error": "This sort of defect wasn't checked systematically, but donors' levels deeper than 0.1 eV were 0.3 eV from measured ones on average, and anion vacancies' 0.5 eV."}, "notes": ["Charges from +5 to −1 were calculated, in a supercell of 80 atoms whose images lie 10.5 Å apart. There, at one mean-value k-point, away from Γ, VASP relaxed 39 defect structures with PBEsol, and then, with r²SCAN, the best at each charge that the defect held. A relaxation stops, often at its first step in the second functional, once it is predicted to gain under 4 meV more in the first or 8 meV in the second, and that gain is counted. One that runs out of steps may have up to 50 meV left. The size correction (after Kumagai and Oba) uses a static permittivity of 11 to 22 by axis.", "Only its likeliest places were calculated, so a lower one may have been missed. Only the nearest neighbours are listed, so longer bonds may be left out.", "The remaining notes are on the crystal's structure and ground state.", "r²SCAN puts Cu's and Ag's filled d levels too high, so such a compound's gap is typically 0.8 to 1.5 eV too narrow, and can close."], "caution": "Some of these results are doubtful; see the notes after them.", "values": {"host_band_gap_eV": 2.85, "stable_charges": [5, 3, 2, 1, 0], "transition_levels": [{"charges": "+5/+3", "above_valence_band_eV": 0.34, "below_conduction_band_eV": 2.51}, {"charges": "+3/+2", "above_valence_band_eV": 0.89, "below_conduction_band_eV": 1.96}, {"charges": "+2/+1", "above_valence_band_eV": 1.0, "below_conduction_band_eV": 1.85}, {"charges": "+1/0", "above_valence_band_eV": 1.9, "below_conduction_band_eV": 0.95}]}, "structure": {"cell": {"a": 18.106, "b": 3.553, "c": 8.012, "beta": 104.64}, "sites": [["Ag", "2a", 0, 0, 0], ["Ag", "2a", 0.0988, 0, 0.7311], ["Ag", "2a", 0.2973, 0, 0.9079], ["Ag", "2a", 0.5508, 0, 0.3697], ["V", "2a", 0.2294, 0, 0.4303], ["V", "2a", 0.4205, 0, 0.6383], ["V", "2a", 0.6772, 0, 0.0944], ["V", "2a", 0.8719, 0, 0.3021], ["O", "2a", 0.1428, 0, 0.4645], ["O", "2a", 0.2005, 0, 0.1529], ["O", "2a", 0.2894, 0, 0.6247], ["O", "2a", 0.3601, 0, 0.3651], ["O", "2a", 0.4279, 0, 0.8517], ["O", "2a", 0.5129, 0, 0.6302], ["O", "2a", 0.5852, 0, 0.104], ["O", "2a", 0.6712, 0, 0.8814], ["O", "2a", 0.7389, 0, 0.3607], ["O", "2a", 0.8126, 0, 0.1024], ["O", "2a", 0.8989, 0, 0.575], ["O", "2a", 0.9587, 0, 0.27]], "relaxed_in": "r²SCAN", "starting_structure": "a calculated one from the Materials Project"}, "ground_state": {"method": "r²SCAN", "program": "our DFT code", "energy_above_hull_meV_per_atom": 0, "magnetic_order": "none"}, "notes_on_the_results": {"notes": ["VASP then ran HSE06 on seven of the defect's structures and on the perfect cell, with the atoms held. Those are the states that were stable in r²SCAN or might become so, with any other spin that lay lowest in PBEsol but that neither of the two could hold, and the hybrid hasn't tested any other charge. The valence-band top is the perfect cell's highest level, moved by r²SCAN's step from its k-point to the true top, and the gap of 2.9 eV is HSE06's by our DFT code.", "As the Fermi level rises through the gap, the defect's charge goes from +5 to +3, then +2, then +1, then 0. (+5/+3) lies 0.34 eV above the valence-band top and 2.51 eV below the conduction-band bottom. It takes more than one electron at once (negative U), and there the charge +4 lies 0.21 eV higher. (+3/+2) lies 0.89 eV above the valence-band top and 1.96 eV below the conduction-band bottom. (+2/+1) lies 1.00 eV above the valence-band top and 1.85 eV below the conduction-band bottom. (+1/0) lies 1.90 eV above the valence-band top and 0.95 eV below the conduction-band bottom. No negative state was found to be stable in the gap.", "Counting from the valence-band top, the study from r²SCAN's energies, in the same gap, has (+5/+4) at 0.73 eV; (+4/+3) at 0.82 eV; (+3/+2) at 1.11 eV; (+2/+1) at 1.58 eV; (+1/0) at 2.02 eV.", "At a charge of +3, with two unpaired electrons and 80% of the atoms' spin on two V, it has 5 O at 1.71 to 2.01 Å. At a charge of +2, with three unpaired electrons and 82% of the atoms' spin on three V, it has 5 O at 1.74 to 2.03 Å. At a charge of +1, with four unpaired electrons and 88% of the atoms' spin on four V, it has 4 O at 1.78 to 1.82 Å, and 2 O atoms have moved 0.7 to 0.8 Å towards it. At a charge of +5, it has 4 O at 1.67 to 1.79 Å, and 4 Ag atoms have moved 0.6 to 0.7 Å off their sites. At a charge of 0, with five unpaired electrons and 88% of the atoms' spin on four V, it has 4 O at 1.81 to 1.88 Å, and 2 O atoms have moved 0.7 Å towards it.", "At a charge of +4, HSE06 leaves a force of 3.4 eV/Å, net of any in the perfect cell, on an atom of a localised state that misses being stable by 0.21 eV, so that state might gain up to some tenths of an eV by relaxing.", "Where V has a partly filled d or f shell, its levels are less sure, since its structures and spins come from semilocal functionals, and a hybrid too can misplace such a shell. At a charge of +5 the correction for the cell's size is 2.7 eV. It takes the charge as a point, and hasn't been tested here at so high a charge, so what rests on that state is less sure than usual.", "In r²SCAN another spin lay about as low at a charge of 0. The hybrid may not have been run with that spin, so such a charge may be more stable than it seems here.", "The charge +2 is stable by only 0.05 eV, which is within this method's error, so it may not be stable at all. In such a compound of V, HSE06's gap may be too wide as well as too narrow, and the levels' depths err with it."]}, "run_times": {"this_property": ["Our DFT code, r²SCAN single point (20 atoms, 60 k-points): 25 s on 4 vCPUs (AMD EPYC).", "Our DFT code, HSE06 single point with band energies (20 atoms, 60 k-points, bands at 4 k-points): 3.6 min on 16 vCPUs (AMD EPYC).", "Our DFT code, r²SCAN single point with band energies (20 atoms, 96 k-points, bands at 4 k-points): 27 s on 4 vCPUs (AMD EPYC).", "Our DFT code, r²SCAN DFPT Γ-point phonons, permittivity and Born charges with their ground state (20 atoms, 80 k-points, further k-points of its own for the field's response): 7 s on one H100 GPU.", "pydefect, finite-size charge corrections, 48 runs: 1 to 4 s each on 4 vCPUs, summing to 2.0 min.", "Its runs, timed or not, include those on the perfect crystal, and the semilocal search for the defect's structures."]}}